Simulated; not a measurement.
{"formula": "MgAg6Ga", "space_group": "P4/mmm", "property": "optical response and colour of a metal", "method": {"name": "r²SCAN", "program": "dft", "known_error": "In our tests on 21 metals, its reflectance near 633 nm missed the measured one by 4 percentage points in the median, but by 19 to 28 in copper, TiN and AuAl₂, and in an earlier test by 38 in VN."}, "notes": ["The spectrum is that of independent particles, without local fields or spin–orbit coupling. The free electrons' damping isn't calculated, but taken as 0.1 eV. The transitions between bands are smeared by 0.1 eV, and their lifetimes, which would smooth peaks and dips, are left out.", "A reflectance is a flat surface's at normal incidence, and the colour is that of its mirror reflection in daylight. They and ε are means over polarisations. The film is free-standing and has that mean ε, and the sunlight is AM1.5G. The sphere is far smaller than the wavelength, and a value for a range is a mean over photon energy. The dip is the lowest clear local minimum from 390 to 750 nm, and its place is only rough.", "r²SCAN puts the filled d bands of Ag too high, so any transitions from them begin too low, in a true metal by some tenths of an eV.", "The lowest plasmon is taken as the first energy at which ε₁ rises through zero with an ε₂ under 2, or under 5 if that zero is sharp."], "values": {"unscreened_plasma_energy_of_free_electrons_eV": 7.42, "least_unscreened_plasma_energy_over_polarisations_eV": 7.32, "polarisation_of_plasmon_and_onset": "none, as they are those of the mean ε", "lowest_plasmon_eV": null, "interband_onset_eV": null, "reflectance_percent": {"450 nm": 66, "550 nm": 78, "633 nm": 83, "650 nm": 83}, "permittivity_at_633_nm": {"ε1": -18, "ε2": 8.3}, "dip_in_reflectance": {"wavelength_nm": 410, "reflectance_percent": 54}, "interband_ε2": {"0.5 eV": 93, "0.75 eV": 41, "1 eV": 25, "1.25 eV": 13, "1.5 eV": 10, "2 eV": 7.3, "3 eV": 6.2, "5 eV": 3.4}, "plasmonic_quality_−ε1/ε2_at_633_nm": 2.1, "colour_CIELAB": {"L*": 91, "a*": -3, "b*": 10, "C*": 10}, "sunlight_absorbed_by_an_opaque_piece_percent": 17, "daylight_through_a_10_nm_film_percent": 37, "width_of_hyperbolic_range_eV": 0.0, "absorption_of_a_small_sphere_in_water_um2_per_um3": {"400 to 700 nm": 25, "700 to 1350 nm": 1.8}, "mean_interband_ε2_from_800_to_2500_nm": 30}, "structure": {"cell": {"a": 5.797, "c": 4.085}, "sites": [["Mg", "1a", 0, 0, 0], ["Ag", "2f", 0, 0.5, 0], ["Ag", "4k", 0.2517, 0.2517, 0.5], ["Ga", "1c", 0.5, 0.5, 0]], "relaxed_in": "r²SCAN", "starting_structure": "a calculated one from the Alexandria database"}, "ground_state": {"method": "r²SCAN", "program": "dft", "energy_above_hull_meV_per_atom": 21, "magnetic_order": "none"}, "notes_on_the_results": {"notes": ["The free electrons' plasma energy is 7.42 eV (7.3 across c and 7.6 along c). The mean ε₁ first rises through zero at 8.11 eV, but with an ε₂ of 2.0 that is too damped to count as a plasmon. With such a loss a zero counts only if its width is under a fifth of its energy, and this one's width is more than that energy. The mean ε has no plasmon up to 23 eV.", "Up to 8 eV, the mean ε₂ of the transitions between bands has a local peak of 6.6 at 3.1 eV. It is already over 1 at 0.3 eV, the lowest energy that is looked at, so no onset is given.", "At 633 nm, depending on the polarisation, it reflects 84% across c and 81% along c, a contrast of 3 points.", "The absorption of a small sphere of it in water has no strong, clear peak between 0.5 and 5 eV, but rises to 117 μm² per μm³ by 5 eV. The sphere's plasmon needs ε₁ near −3.5 and a small ε₂."]}, "run_times": {"this_property": ["r²SCAN single point with independent-particle optics (8 atoms, 432 k-points, 113 bands, k·p interpolation between the k-points): 66 s on 4 vCPUs (AMD EPYC)."]}}